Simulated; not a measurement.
{"formula": "Pd2Ge", "space_group": "P-62m", "property": "relaxed structure and ground state", "method": {"name": "OFR2", "program": "VASP 6.6.1", "in_general": "The crystal is relaxed with density functional theory in VASP, a plane-wave PAW code, using OFR2, a meta-GGA functional that takes the density's Laplacian in place of the orbitals' kinetic energy, with spin. DFT starts from a learned potential's guess (PET-MAD or PET-OMat) where that lies near the starting structure, and from the starting structure too where the guess goes far. A few collinear magnetic orders are tried wherever a moment survives, and the relaxation keeps the starting symmetry unless such an order lowers it. All this is at 0 K, for perfectly ordered crystals, without zero-point energy, spin–orbit coupling, a Hubbard U or long-range dispersion forces. VASP gives the energies, forces and stresses, and our own optimiser moves the atoms and the cell, with the stress corrected for the finite cutoff. In our tests 14 of 17 magnets with up to four atoms gave a result, for 4 to 38 core-hours each, and most larger ones hadn't after three hours on 16 CPUs. Its stress missed its energy's slope by enough to move the volumes of elemental H, Mn and Fe by 4 to 5%, and its forces on Zr were noisy by up to 0.08 eV/Å. Two elements that it doesn't take here converged in it to energies that seem too low by over 0.1 eV per atom, and a compound could do the same.", "caveats": ["In our tests this functional took one or more elements, which it isn't run on, to energies that seem too low by over 0.1 eV per atom. A compound could do the same."]}, "values": {"volume_Å3_per_atom": 14.81, "density_g_per_cm3": 10.67, "formation_energy_eV_per_atom": -0.526, "band_gap_eV": 0.0, "magnetic_order": "none"}, "structure": {"cell": {"a": 6.65, "c": 3.48}, "sites": [["Pd", "3f", 0.3928, 0, 0], ["Pd", "3g", 0.7325, 0, 0.5], ["Ge", "1a", 0, 0, 0], ["Ge", "2d", "1/3", "2/3", 0.5]], "relaxed_in": "OFR2", "starting_structure": "a calculated one from the Materials Project", "before_relaxation": {"space_group": "P-62m", "cell": {"a": 6.693, "c": 3.498}, "sites": [["Pd", "3f", 0.3936, 0, 0], ["Pd", "3g", 0.7334, 0, 0.5], ["Ge", "1a", 0, 0, 0], ["Ge", "2d", "1/3", "2/3", 0.5]]}}, "notes_on_the_results": {"notes": ["Relaxed Pd₂Ge: space group P-62m, 9 atoms in the primitive cell, 14.81 Å³ per atom, 10.67 g/cm³", "Neighbours: Pd1 has 5 Ge (1 at 2.61 and 4 at 2.69 Å) and 6 Pd (2 at 2.85 and 4 at 2.89 Å). Pd2 has 4 Ge (2 at 2.46 and 2 at 2.49 Å) and 6 Pd (2 at 2.85 and 4 at 2.89 Å). Ge1 has 9 Pd (6 at 2.49 and 3 at 2.61 Å) [tricapped trigonal prism]. Ge2 has 9 Pd (3 at 2.46 and 6 at 2.69 Å). The shortest Ge–Ge distance is 3.48 Å.", "Formation energy: −0.526 eV per atom, from fcc Pd (space group Fm-3m, ferromagnetic in OFR2, unlike the real metal) and Ge (space group Fd-3m).", "Magnetism: no moments. No lower state came from starting with parallel spins.", "Band gap (OFR2): none, so it is a metal. Its electrons could fill whole bands, but these overlap the next by at least 1.83 eV. The density of states at the Fermi level, averaged over about 0.1 eV, is 0.22 per eV per atom."]}, "run_times": {"this_calculation": ["VASP, OFR2 single point, 3 runs (9 atoms, light settings): from 2.0 min (225 k-points) to 4.5 min (225 k-points, spin-polarised) on 4 vCPUs (AMD EPYC), summing to 9.3 min.", "VASP, OFR2 single point (9 atoms, 432 k-points): 2.3 min on 16 vCPUs (AMD EPYC).", "The learned potential PET-OMat, finite-difference Hessian to precondition DFT's relaxation (9 atoms): 15 s on 4 vCPUs (AMD EPYC).", "VASP, OFR2 relaxation (9 atoms, 225 k-points, 3 steps): 3.4 min on 16 vCPUs (AMD EPYC).", "VASP, OFR2 single point with band energies (9 atoms, 396 k-points, bands at 98 k-points): 5.3 min on 16 vCPUs (AMD EPYC).", "Together these used 3.6 vCPU-hours."]}}